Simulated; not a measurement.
{"formula": "BaAgBiSe3", "space_group": "P2_1/m", "property": "lattice thermal conductivity", "of": {"temperature_K": 300}, "method": {"name": "the phonons' Boltzmann equation with three-phonon, four-phonon and isotope scattering, and wave-like tunnelling between branches, on forces from r²SCAN+rVV10", "program": "The DFT code, phono3py 4.13 and FourPhonon 1.3, with our own scripts for the force constants", "known_error": "In our test of r²SCAN near 300 K on 7 crystals with such strongly damped phonons, it was typically a factor of 1.4 from the measured value, and mostly too low."}, "notes": ["The crystal is taken as perfectly ordered, and any mixing of its elements on one kind of site, as in a solid solution, would usually lower the conductivity, and greatly if their masses differ widely.", "The conductivity is a mean over directions, for the perfect lattice as it is at 0 K, whether or not that survives to this temperature.", "The force constants were fitted to the forces in 118 randomly displaced supercells, with Born charges found by perturbation theory with r²SCAN.", "The strongest bonds set the cubic forces' share, which says little of a loosely held atom.", "The carriers' medians are weighted by the heat that each mode carries, and that of the free path needn't be the product of the other two. These medians follow whichever modes still carry the heat, so more scattering can raise them.", "Branches are counted from the lowest at each wavevector.", "The phonons' mesh has 735 wavevectors, and a listed mode's share of the heat is that of all its equivalent wavevectors together. The modes nearest Γ also stand for the longer waves that the mesh misses, so their shares, and those of the lowest frequencies, depend on the mesh.", "Tunnelling between branches is in the conductivity, and is left out of the shares of the heat and of the medians.", "An element's sites are numbered in the order in which the structure lists them.", "Wavevectors q are in the reciprocal axes of the conventional cell.", "The vibrations are calculated without spin–orbit coupling, which can shift them with such heavy atoms.", "The remaining notes are on the crystal's structure and ground state.", "r²SCAN+rVV10 puts Cu's and Ag's filled d levels too high, so such a compound's gap is typically 0.6 to 1.1 eV too narrow, and can close.", "With spin–orbit coupling a gap in r²SCAN+rVV10 is usually too narrow, so it needn't be nearer the real one than the gap without."], "caution": "Some of these results are doubtful; see the notes after them.", "structure": {"cell": {"a": 8.703, "b": 4.304, "c": 9.486, "beta": 105.05}, "sites": [["Ag", "2e", 0.0828, 0.25, 0.0867], ["Ba", "2e", 0.2004, 0.25, 0.7516], ["Bi", "2e", 0.6769, 0.25, 0.6541], ["Se", "2e", 0.1002, 0.25, 0.3778], ["Se", "2e", 0.5547, 0.25, 0.3395], ["Se", "2e", 0.7536, 0.25, 0.9782]], "relaxed_in": "r²SCAN+rVV10", "starting_structure": "a calculated one from the Alexandria database"}, "values": {"conductivity_W_per_m_K": 0.93, "conductivity_by_axis_W_per_m_K": {"a": 0.7, "b": 1.3, "c": 0.82}, "isotopically_pure_conductivity_W_per_m_K": 0.93, "conductivity_in_100_nm_grains_W_per_m_K": 0.7, "conductivity_by_axis_within_one_100_nm_grain_W_per_m_K": {"a": 0.53, "b": 0.99, "c": 0.57}, "frequency_below_which_heat_is_carried_in_100_nm_grains_cm-1": {"50%": 29, "90%": 90}, "percent_of_heat_by_the_lowest_three_branches_in_100_nm_grains": 64, "lattice_thermal_diffusivity_mm2_per_s": 0.66, "isochoric_heat_capacity_MJ_per_m3_K": 1.42, "heat_carriers": {"median_free_path_nm": 28, "median_speed_km_per_s": 1.5, "median_lifetime_ps": 15, "percent_of_heat_capacity_that_carries_half_the_heat": 0.46}, "frequency_below_which_heat_is_carried_cm-1": {"50%": 23, "90%": 73}, "percent_of_heat_by_frequency_cm-1": {"0 to 20": 40, "20 to 40": 36, "40 to 60": 11, "60 to 80": 4, "80 to 100": 3, "100 to 120": 3, "over 120": 3}, "percent_of_heat_by_branch": {"1": 28, "2": 25, "3": 21, "4": 3, "5": 3, "6": 2, "7 to 36": 17}, "modes_that_carry_the_most_heat": [{"branch": 3, "at": "q = (0, 1/15, 0)", "equivalent_wavevectors": 2, "frequency_cm-1": 18, "speed_km_per_s": 3.5, "lifetime_ps": 37, "percent_of_heat": 3.5}, {"branch": 1, "at": "q = (0, 1/15, 0)", "equivalent_wavevectors": 2, "frequency_cm-1": 9, "speed_km_per_s": 1.8, "lifetime_ps": 130, "percent_of_heat": 3.1}, {"branch": 2, "at": "q = (0, 0, 1/7)", "equivalent_wavevectors": 2, "frequency_cm-1": 9, "speed_km_per_s": 1.7, "lifetime_ps": 140, "percent_of_heat": 3.1}, {"branch": 3, "at": "q = (0, 1/15, 1/7)", "equivalent_wavevectors": 4, "frequency_cm-1": 24, "speed_km_per_s": 3.2, "lifetime_ps": 22, "percent_of_heat": 3.0}, {"branch": 3, "at": "q = (1/7, 0, −1/7)", "equivalent_wavevectors": 2, "frequency_cm-1": 21, "speed_km_per_s": 3.0, "lifetime_ps": 41, "percent_of_heat": 3.0}, {"branch": 1, "at": "q = (0, 0, 1/7)", "equivalent_wavevectors": 2, "frequency_cm-1": 8, "speed_km_per_s": 1.5, "lifetime_ps": 160, "percent_of_heat": 2.9}, {"branch": 1, "at": "q = (1/7, 0, 0)", "equivalent_wavevectors": 2, "frequency_cm-1": 10, "speed_km_per_s": 1.7, "lifetime_ps": 110, "percent_of_heat": 2.7}, {"branch": 2, "at": "q = (1/7, 1/15, 0)", "equivalent_wavevectors": 4, "frequency_cm-1": 13, "speed_km_per_s": 1.7, "lifetime_ps": 65, "percent_of_heat": 2.7}], "heat_capacity_weighted_anharmonic_linewidth_percent_of_frequency": 5.9, "cubic_forces_at_classical_thermal_displacements_percent_of_harmonic": 24, "four_phonon_percent_of_heat_carrying_phonons_scattering": 10, "tunnelling_percent_of_conductivity": 19}, "ground_state": {"method": "r²SCAN+rVV10", "program": "dft", "energy_above_hull_meV_per_atom": 8, "magnetic_order": "none"}, "notes_on_the_results": {"notes": ["The conductivity would be 9% higher without four-phonon scattering, and unchanged in the relaxation-time approximation.", "Our own correction for the longest sound waves, which phono3py's mesh samples poorly, gives 13% of the conductivity.", "The grains' walls are taken to scatter every phonon. The conductivity in grains includes 0.18 W/(m K) of tunnelling, which was calculated again with the walls' scattering added to the modes' widths. The values by axis within one grain include tunnelling.", "Tunnelling isn't calculated again for the mean values without four-phonon scattering and with one isotope of each element, but is held at 0.18 W/(m K).", "By the fitted force constants, the lowest optical mode at Γ is 32 cm⁻¹, moving the atoms mostly along a, with 44% of its kinetic energy on Ag, 32% on Se (24% on Se3) and 16% on Ba; and the lowest mode of the waves that double the cell, at q = (1/2, 0, 1/2), is 16 cm⁻¹, with 39% of its kinetic energy on Ag, 34% on Se (24% on Se3) and 24% on Bi. Under 40 cm⁻¹ the fit can be off by tens of cm⁻¹, and can hide a weak instability. A mode can be low because its atoms are heavy, so these shares needn't show which atom is held most loosely.", "At 300 K its phonons are strongly damped. Heat then also shifts their frequencies, which is left out, and can change the value by a third or more.", "A separate calculation of its harmonic spectrum, by frozen waves, found no imaginary mode at its own wavevectors."]}, "run_times": {"this_property": ["Drawing of randomly displaced supercells: 2 s on 4 vCPUs (AMD EPYC).", "r²SCAN+rVV10 single point, 122 runs: from 9 s (36 atoms, 8 k-points) to 52 s (60 atoms, 18 k-points) on 16 vCPUs, summing to 39 min.", "r²SCAN DFPT permittivity and Born charges with their ground state (12 atoms, 72 k-points, further k-points of its own for the field's response): 78 s on 16 vCPUs (AMD EPYC).", "phono3py and FourPhonon, phonon Boltzmann transport with three-phonon scattering and randomly sampled four-phonon processes, after a fit of force constants to given forces (12 atoms, 735 three-phonon q-points): 6.3 min on 16 vCPUs (AMD EPYC).", "Together these used 12 vCPU-hours."]}}